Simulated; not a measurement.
{"formula": "NaTl2AlBr6", "space_group": "P-3m1", "property": "refractive index and optical absorption", "method": {"name": "r²SCAN+rVV10 by independent particles, moved to HSE06's gap, without excitons, local fields, phonons or spin–orbit coupling", "program": "dft", "known_error": "In our tests on 54 crystals with direct gaps over 1.2 eV, it missed the refractive index measured below the gap by 3% on average, while Abbe numbers were about a quarter too high, and absorption near the edge was often only half the measured."}, "notes": ["If p, d or f levels of Tl form a band edge, spin–orbit coupling mixes them, which can brighten a weak or forbidden transition, though not one that parity forbids, and can shrink the spread between polarisations.", "The onsets rest on HSE06's gap, which is too narrow in such halides, and leave out excitons, which lower a real edge and so take back part of that error. In our tests on five, that gap lay from 1.5 eV under the measured edge of absorption to 0.3 above it.", "In our tests on five halides of Tl or Pb, HSE06's gap with the coupling was 0.4 to 1.0 eV narrower than the measured one.", "The remaining notes are on the crystal's structure and ground state.", "Without spin–orbit coupling, the gap in r²SCAN+rVV10 of a halide of Tl or Pb is typically about 10% too narrow."], "caution": "Some of these results are doubtful; see the notes after them.", "values": {"refractive_index_at_long_wavelengths": 1.94, "electronic_permittivity": 3.76, "refractive_index_at_589_nm": 1.99, "refractive_index_at_589_nm_by_polarisation": {"across c": 2.01, "along c": 1.95}, "birefringence_at_long_wavelengths": 0.05, "birefringence_at_589_nm": 0.06, "abbe_number": 24, "onset_of_direct_absorption_at_1_per_μm_eV": 4.83, "onset_above_band_gap_eV": 0.48, "onset_of_direct_absorption_at_10_per_μm_eV": 5.09, "direct_absorption_at_589_nm_per_μm": 0, "efficiency_of_an_ideal_solar_cell_0.5_μm_thick_by_direct_absorption_percent": 0.0}, "structure": {"cell": {"a": 7.256, "c": 6.871}, "sites": [["Na", "1a", 0, 0, 0], ["Tl", "2d", "1/3", "2/3", 0.3395], ["Al", "1b", 0, 0, 0.5], ["Br", "6i", 0.1635, 0.8365, 0.7108]], "relaxed_in": "r²SCAN+rVV10", "starting_structure": "a calculated one from the Alexandria database"}, "ground_state": {"method": "r²SCAN+rVV10", "program": "dft", "energy_above_hull_meV_per_atom": 54, "magnetic_order": "none"}, "notes_on_the_results": {"notes": ["Every transition is moved up by 0.63 eV, which makes the least direct gap 4.35 eV, as in HSE06. That is also its band gap.", "The transition across r²SCAN+rVV10's least direct gap, at Γ, is forbidden or nearly so: its Kane energy 2|p|²/m is under 0.01 eV. The first transition at that point whose mean Kane energy is 1 eV or more lies 0.57 eV higher.", "Direct absorption that is under 1 per μm, but can still matter in a thick piece, begins at the least direct gap of 4.35 eV.", "Some polarisation reaches 1 per μm at 4.77 eV, and at 5.05 eV all of them do, a spread of 0.28 eV. By axis, it is first reached at 4.77 eV across c and 5.05 eV along c.", "Up to 11 eV, the mean ε₂, smoothed by 0.1 eV, has peaks of 8.2 at 6.6 eV, 3.8 at 8.0 eV and 5.1 at 9.7 eV.", "Spin–orbit coupling, which is left out, narrows the least direct gap by 0.09 eV, and may move the onsets by as much."]}, "run_times": {"this_property": ["HSE06 single point with band energies (10 atoms, 18 k-points, bands at 2 k-points): 26 s on 16 vCPUs (Intel Xeon).", "r²SCAN+rVV10 single point with independent-particle optics (10 atoms, 4×4×4 k-mesh, 95 bands, k·p interpolation between the k-points): 91 s on 4 vCPUs (Intel Xeon).", "r²SCAN+rVV10 single point with independent-particle optics (10 atoms, 4×4×4 k-mesh, 1 k-point for the optics, 27 empty bands): 23 s on 4 vCPUs (Intel Xeon).", "Together these used 15 vCPU-minutes."]}}